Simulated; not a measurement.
{"formula": "TiFeRuSn", "space_group": "F-43m", "property": "band gap", "method": {"name": "HSE06, without phonons or spin–orbit coupling, but for the values that name the coupling", "program": "dft", "known_error": "In our tests on 44 magnetic insulators of 3d metals, HSE06 missed the measured gap, mostly an edge of absorption, by 0.7 eV on average, and was usually too wide."}, "notes": ["Whether the gap is direct is judged in the zone of the magnetic cell, which is twice as large as the crystal's primitive cell and folds its bands.", "HSE06 can open a false gap in a magnetic chalcogenide, pnictide or intermetallic compound of V, Cr, Fe, Co or Ni that is really a metal, or make a real gap far too wide: in one of our tests three times the measured one.", "That is with the moments along c, and is only an estimate, since a magnet's band edges may be other states in the two methods.", "The remaining notes are on the crystal's structure and ground state.", "r²SCAN puts the magnetic metals Cr, Fe and Co too low in energy beside many of their compounds, so one that has been made can seem unstable, most of all where that element is among its competing phases.", "r²SCAN can choose the wrong magnetic order, or give one to a crystal that really has none."], "caution": "The crystal's structure or ground state is in some doubt; see the notes after the results.", "structure": {"cell": {"a": 6.158}, "sites": [["Ti", "4a", 0, 0, 0], ["Fe", "4c", 0.25, 0.25, 0.25], ["Ru", "4d", 0.75, 0.75, 0.75], ["Sn", "4b", 0.5, 0.5, 0.5]], "relaxed_in": "r²SCAN", "starting_structure": "a calculated one from the Open Quantum Materials Database"}, "values": {"band_gap_eV": 0.08, "gap_type": "indirect", "least_direct_gap_eV": 0.34, "band_gap_with_spin_orbit_eV": 0.07}, "ground_state": {"method": "r²SCAN", "program": "dft", "energy_above_hull_meV_per_atom": 83, "band_gap_eV": 0.13, "band_gap_with_spin_orbit_eV": 0.12, "magnetic_order": "antiferromagnetic"}, "notes_on_the_results": {"notes": ["The gap with spin–orbit coupling is HSE06's, less the 0.01 eV that the coupling takes from the gap in r²SCAN on this structure.", "The coupling changes the ground state's gap, and its direct gaps on average, by so little that the bands are taken not to be inverted by it.", "The remaining notes are on the crystal's structure and ground state.", "Calculated moments can open a gap as narrow as this crystal's in one that is really a metal, as r²SCAN's do in TaSe₂, though a real gap may also be wider."]}, "run_times": {"this_property": ["HSE06 single point with band energies, 2 runs (8 atoms, 64 k-points, spin-polarised): 40 s (bands at 4 k-points) and 44 s (bands at 3 k-points) on 16 vCPUs (AMD EPYC).", "HSE06 single point, with its SCF unconverged, 2 runs (8 atoms, 64 k-points, spin-polarised): 37 to 61 s each on 16 vCPUs (AMD EPYC).", "Together these used 49 vCPU-minutes."]}}